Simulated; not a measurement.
{"formula": "C14H18Cl2N2Pd", "space_group": "P-1", "property": "band gap", "method": {"name": "HSE06, without phonons or spin–orbit coupling, but for the values that name the coupling", "program": "dft", "known_error": "In our tests on crystals of molecules or rare-gas atoms, HSE06's gap was 2 to 4.6 eV narrower than our G₀W₀'s and 3.8 narrower than one measured band gap, though 0.3 above one edge of absorption."}, "notes": ["If this gap lies between the filled and the empty d levels of Pd, excitations within that shell can absorb light far below it.", "Coordinates of k are in the reciprocal axes of the conventional cell."], "values": {"band_gap_eV": 4.1, "gap_type": "indirect", "valence_top_at": "zone-boundary point k = (0.5, 0.5, −0.5)", "conduction_bottom_at": "zone-boundary point k = (0.5, 0, 0)", "least_direct_gap_eV": 4.17, "least_direct_gap_at": "zone-boundary point k = (0.5, 0, 0)", "band_gap_with_spin_orbit_eV": 4.05}, "structure": {"cell": {"a": 7.731, "b": 7.497, "c": 7.791, "alpha": 115.05, "beta": 113.49, "gamma": 94.83}, "sites": [["N", "2i", 0.2747, 0.1101, 0.2592], ["H", "2i", 0.0415, 0.235, 0.4568], ["H", "2i", 0.0711, 0.3825, 0.3383], ["H", "2i", 0.2049, 0.4918, 0.6232], ["H", "2i", 0.1951, 0.6509, 0.2653], ["H", "2i", 0.2519, 0.7127, 0.9971], ["H", "2i", 0.2778, 0.9584, 0.6173], ["H", "2i", 0.2926, 0.8698, 0.8924], ["H", "2i", 0.4643, 0.5076, 0.2256], ["H", "2i", 0.4908, 0.7923, 0.0273], ["Pd", "1a", 0, 0, 0], ["C", "2i", 0.1487, 0.3507, 0.4687], ["C", "2i", 0.3143, 0.2716, 0.45], ["C", "2i", 0.3447, 0.7182, 0.3994], ["C", "2i", 0.3608, 0.8396, 0.0258], ["C", "2i", 0.3894, 0.8877, 0.5945], ["C", "2i", 0.4177, 0.0271, 0.2358], ["C", "2i", 0.4949, 0.6396, 0.3766], ["Cl", "2i", 0.1111, 0.2012, 0.8825]], "relaxed_in": "r²SCAN+rVV10", "starting_structure": "a measured one from the Crystallography Open Database"}, "ground_state": {"method": "r²SCAN+rVV10", "program": "dft", "energy_above_hull_meV_per_atom": 148, "band_gap_eV": 2.69, "magnetic_order": "none"}, "notes_on_the_results": {"notes": ["The gap with spin–orbit coupling is HSE06's, less the 0.05 eV that the coupling takes from the gap in r²SCAN on this structure.", "The remaining notes are on the crystal's structure and ground state.", "Its volume ends 9% smaller and its cell's b ends 7% shorter than in the measured structure from which it began. The calculation leaves out thermal and zero-point expansion."]}, "run_times": {"this_property": ["HSE06 single point with band energies (37 atoms, 3×3×3 k-mesh, bands at 7 k-points): 26 s on 16 vCPUs (AMD EPYC).", "r²SCAN single point, 2 runs (37 atoms): 7 s (3×3×3 k-mesh) and 12 s (120 k-points) on 16 vCPUs (AMD EPYC).", "r²SCAN single point with band energies, 2 runs (37 atoms, 3×3×3 k-mesh): 7 s (bands at 21 k-points) and 10 s (bands at 126 k-points) on 16 vCPUs (AMD EPYC).", "r²SCAN+SOC single point with band energies (37 atoms, 3×3×3 k-mesh, with a search for the band edges over many further k-points): 11 s on 16 vCPUs (AMD EPYC).", "Together these used 19 vCPU-minutes.", "Of these, the runs added for a study of the band edges with spin–orbit coupling (methods run: r²SCAN, r²SCAN+SOC) used 13 vCPU-minutes.", "A calculation may also rest on runs that weren't added for it."]}}